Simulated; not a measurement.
{"material": "amorphous SiO₂/largely crystalline HfO₂ with an oxide layer of 50% V and 50% Y, at 3.6×10¹⁴ cations/cm²", "family": "thinner and thicker dipole layers between amorphous silica and largely crystalline hafnia", "design": {"dopant": "V", "codopant": "Y", "share": 50, "cations": 4}, "added_cations_1e14_per_cm2": {"V": 1.81, "Y": 1.81}, "method": "Learned potentials made this structure. NEP89 quenched the two films, and PET-MAD relaxed them, and then, with every mass set to 25 u, melted the middle of the stack at 5000 K, held it at 3200 K for 4.5 ps, cooled it to 1400 K in 9 ps and then to 100 K, and relaxed it. r²SCAN at 500 eV (PAW, Γ point, dipole correction) then relaxed it for up to 12 steps, towards 0.12 eV/Å. Atoms tagged 0 stayed where the potentials put them, and those tagged 2 moved as one body. The undoped stacks' and crystalline oxides' values were calculated beforehand in the DFT code, with the same PAW files. A threshold shift is the vacuum step of a blank, which is the same stack with a layer of HfO₂, less this stack's. The blank's layer has as many cations as this one. What HSE06 adds to the blank is taken from a blank with eight. No cell was tested for whether bonds still join the silica to the hafnia.", "check_against_measurements": "At this dose the method failed its check. With La, Al and Y, mean shifts from the blank were 0.165 V off, where predicting no shift gives 0.166, though the three came out in the measured order. From the stack with no layer, which wasn't the check's zero, they were 0.05 V off. The measured values were interpolated or scaled from other doses, and the other elements and quantities are unchecked at this one. No measured shift was compared for V. Measured with Y alone, in other stacks: −0.14 V for 0.1 nm of its oxide, and −0.22 V for 0.7 nm (Zheng et al., IEEE Transactions on Electron Devices, 2022).", "limits": "There is no silicon channel, gate metal or fixed charge, and the layer was put at the interface by hand. The potentials have no explicit long-range electrostatics. PET-MAD's energies favour large dipoles more than r²SCAN's do, so it probably exaggerates differences between layers. The slab's free faces can set its gap. The melt's height is fixed by an assumed volume for each oxide, which the added thickness mostly repeats.", "note": "This is one small glass. Its step scatters from glass to glass by 0.6 to 1.2 V, depending on the layer, so only the mean of many is a prediction. A state's shares are as the DFT code divides it among the atoms, and another division would give other shares.", "zero_of_the_shifts": "The blank only adds HfO₂ to HfO₂, which should shift nothing, yet its vacuum step lies 0.21 ± 0.05 V from that of the stack with no layer, for an unknown cause. So the zero of these shifts is unsure by about that much, and those from the blank were mostly more negative than the measured ones. This layer's mean shift is negative from the blank and positive from the stack with no layer, so the calculation doesn't show which way it moves a threshold.", "threshold_shift_of_all_cells_V": {"mean": -0.202, "standard_error": 0.075, "cells": 128, "mean_from_the_stack_with_no_layer": 0.011}, "r2SCAN": {"vacuum_step_hafnia_less_silica_eV": -2.089, "slab_gap_eV": 2.516, "highest_filled_state_shares": {"O": 0.96, "Si": 0.02, "Hf": 0.01, "V": 0.01, "Y": 0.01}, "lowest_empty_state_shares": {"O": 0.27, "Si": 0.01, "Hf": 0.02, "V": 0.71, "Y": 0.0}, "threshold_shift_V": 0.474, "largest_force_left_eV_per_angstrom": 0.058, "dopants": {"V": {"effective_coordination_number": 3.79, "oxygen_bond_angstrom": 1.741, "share_of_its_oxygens_on_Si": 0.33, "share_of_its_oxygens_on_Hf": 0.44}, "Y": {"effective_coordination_number": 5.62, "oxygen_bond_angstrom": 2.249, "share_of_its_oxygens_on_Si": 0.38, "share_of_its_oxygens_on_Hf": 0.62}}, "Si_O_Si_bridges": 43, "oxygens_on_one_Si": 10, "O_O_bonds": 0}, "structure_from_the_learned_potentials": {"cell_angstrom": [10.5, 10.5, 28.0], "elements": "O O Si O O O O Si O O O Si O O O Si O Si Si O O O O O O O Si O Si Si O O O Si O O Si O Si O Si O O O O Si O O Si O Si O O O O Si O O Si O O Si Si O O Si Si O Si Si O O O O Hf O O O O O O O O O Hf Hf O Hf Hf O O Hf O Hf O O O Hf O Hf Hf O O O O O O Hf Hf O O O Hf Hf O O Hf O Hf O O Hf O O O Hf O O O O Hf Hf O Hf O O O Hf O O O O Hf Hf V O O O O O V O Y O O Y", "tags": "100010011000011001001011001001101010111110011001111100111000010011110011221211122212221211122112112121212221221112121211222212211112221121112121111111111111", "positions_angstrom": [[6.314, 9.13, 9.862], [10.329, 9.98, 5.418], [3.38, 1.358, 6.121], [6.757, 5.049, 8.315], [0.803, 9.585, 9.863], [6.169, 8.656, 5.618], [4.841, 9.188, 7.8], [3.198, 8.405, 11.831], [1.818, 5.415, 14.067], [3.032, 5.545, 5.193], [8.821, 7.913, 5.494], [7.364, 7.682, 6.161], [7.902, 3.769, 6.346], [7.969, 7.068, 10.016], [1.841, 3.212, 12.664], [0.332, 0.782, 6.236], [10.494, 8.426, 7.526], [3.922, 2.091, 9.178], [10.331, 9.633, 8.616], [9.469, 2.91, 8.342], [8.8, 4.664, 10.099], [4.723, 3.605, 8.942], [3.352, 6.916, 12.451], [5.017, 1.504, 12.948], [10.488, 4.592, 6.638], [1.016, 7.548, 5.227], [10.032, 3.76, 9.606], [3.54, 8.05, 5.855], [9.413, 3.357, 6.782], [3.141, 6.38, 13.987], [6.353, 2.568, 10.711], [0.295, 0.471, 7.84], [4.493, 3.916, 11.856], [10.304, 8.426, 5.896], [3.99, 9.404, 12.761], [1.853, 0.997, 5.801], [0.784, 9.908, 11.439], [4.447, 5.456, 14.26], [1.57, 2.342, 11.34], [7.206, 0.404, 12.076], [8.529, 10.321, 12.901], [9.912, 2.078, 5.914], [6.963, 6.157, 5.858], [4.611, 0.669, 9.726], [0.782, 4.697, 9.107], [3.625, 4.202, 5.959], [1.872, 6.428, 7.358], [1.602, 8.678, 12.033], [7.631, 8.445, 9.232], [3.739, 8.663, 10.276], [5.375, 3.9, 10.512], [8.733, 0.918, 14.085], [3.558, 1.579, 7.728], [3.666, 2.724, 5.27], [1.168, 9.476, 17.154], [4.805, 9.565, 9.408], [6.099, 3.225, 15.396], [4.324, 0.111, 5.654], [2.386, 6.914, 5.875], [5.187, 4.408, 6.327], [7.48, 7.823, 7.761], [7.498, 5.542, 9.71], [4.714, 9.126, 6.199], [2.556, 3.998, 7.183], [7.084, 2.827, 13.259], [6.391, 1.834, 12.147], [1.6, 3.803, 14.167], [2.68, 2.446, 10.159], [6.7, 4.818, 6.704], [1.29, 4.928, 7.594], [6.254, 5.242, 10.68], [8.807, 9.558, 9.187], [6.394, 5.7, 22.743], [1.144, 8.454, 20.982], [2.962, 3.506, 17.098], [1.136, 5.726, 20.791], [10.052, 7.044, 18.424], [1.677, 2.044, 17.57], [3.018, 3.258, 14.982], [4.648, 8.456, 20.97], [4.646, 0.48, 20.785], [6.394, 0.45, 22.738], [4.418, 2.178, 17.573], [2.891, 5.701, 22.736], [9.896, 9.574, 21.28], [8.142, 1.736, 22.375], [2.936, 4.565, 19.115], [8.143, 6.985, 22.372], [1.066, 0.473, 18.626], [1.32, 4.768, 17.052], [7.862, 8.926, 13.398], [4.644, 1.738, 22.369], [4.642, 3.204, 20.98], [4.753, 0.556, 18.644], [6.331, 4.587, 19.148], [9.894, 8.138, 22.807], [4.734, 7.314, 17.188], [8.199, 0.668, 18.679], [6.392, 8.141, 22.794], [4.676, 5.963, 18.674], [4.644, 6.99, 22.364], [9.713, 8.269, 15.251], [6.392, 2.891, 22.804], [9.848, 1.724, 18.538], [1.14, 3.201, 20.979], [9.891, 5.696, 22.743], [8.15, 8.45, 20.982], [9.754, 8.62, 17.216], [9.889, 4.32, 21.272], [9.89, 2.889, 22.8], [9.918, 4.601, 19.134], [8.056, 4.524, 17.216], [8.206, 5.906, 18.603], [2.89, 4.322, 21.272], [9.878, 9.747, 19.124], [2.897, 8.14, 22.793], [3.06, 8.426, 16.886], [9.897, 0.448, 22.751], [4.799, 3.571, 13.823], [6.499, 7.069, 18.895], [2.891, 2.89, 22.799], [2.897, 9.573, 21.268], [8.149, 0.475, 20.794], [4.645, 5.725, 20.787], [2.924, 10.182, 19.117], [1.142, 1.737, 22.371], [2.898, 0.449, 22.736], [4.604, 9.801, 17.047], [2.617, 7.171, 18.426], [6.357, 9.783, 19.101], [6.329, 3.385, 17.432], [6.394, 4.322, 21.274], [8.14, 3.197, 20.98], [1.141, 6.987, 22.371], [6.362, 0.68, 15.267], [9.775, 10.012, 11.98], [8.141, 5.725, 20.79], [1.156, 5.797, 18.725], [1.499, 0.8, 11.784], [6.565, 1.816, 18.732], [1.139, 0.478, 20.79], [6.392, 8.317, 15.312], [6.4, 9.573, 21.269], [6.379, 8.478, 17.385], [8.078, 7.7, 14.866], [8.111, 2.113, 16.522], [0.318, 3.309, 14.955], [2.93, 7.577, 15.115], [8.057, 7.285, 16.907], [8.125, 9.836, 17.189], [7.422, 1.874, 14.952], [4.696, 4.667, 17.156], [5.708, 9.755, 13.715], [0.114, 2.789, 10.745], [8.078, 6.253, 14.264], [10.047, 3.35, 16.996]]}, "structure_after_r2SCAN": {"cell_angstrom": [10.5, 10.5, 28.0], "elements": "O O Si O O O O Si O O O Si O O O Si O Si Si O O O O O O O Si O Si Si O O O Si O O Si O Si O Si O O O O Si O O Si O Si O O O O Si O O Si O O Si Si O O Si Si O Si Si O O O O Hf O O O O O O O O O Hf Hf O Hf Hf O O Hf O Hf O O O Hf O Hf Hf O O O O O O Hf Hf O O O Hf Hf O O Hf O Hf O O Hf O O O Hf O O O O Hf Hf O Hf O O O Hf O O O O Hf Hf V O O O O O V O Y O O Y", "tags": "100010011000011001001011001001101010111110011001111100111000010011110011221211122212221211122112112121212221221112121211222212211112221121112121111111111111", "positions_angstrom": [[6.359, 9.185, 9.848], [10.329, 9.98, 5.418], [3.38, 1.358, 6.121], [6.757, 5.049, 8.315], [0.918, 9.496, 9.771], [6.169, 8.656, 5.618], [4.841, 9.188, 7.8], [3.366, 8.377, 11.815], [2.073, 5.36, 14.012], [3.032, 5.545, 5.193], [8.821, 7.913, 5.494], [7.364, 7.682, 6.161], [7.902, 3.769, 6.346], [7.967, 7.076, 10.021], [1.944, 3.179, 12.574], [0.332, 0.782, 6.236], [10.494, 8.426, 7.526], [3.934, 2.105, 9.158], [10.331, 9.633, 8.616], [9.469, 2.91, 8.342], [8.811, 4.668, 10.103], [4.723, 3.605, 8.942], [3.528, 6.865, 12.37], [5.341, 1.475, 12.886], [10.488, 4.592, 6.638], [1.016, 7.548, 5.227], [10.038, 3.753, 9.606], [3.54, 8.05, 5.855], [9.413, 3.357, 6.782], [3.381, 6.336, 13.907], [6.507, 2.606, 10.607], [0.295, 0.471, 7.84], [4.58, 3.813, 11.818], [10.304, 8.426, 5.896], [4.185, 9.331, 12.775], [1.853, 0.997, 5.801], [0.991, 9.861, 11.329], [4.706, 5.437, 14.171], [1.609, 2.328, 11.262], [7.492, 0.449, 11.903], [8.774, 10.351, 12.755], [9.912, 2.078, 5.914], [6.963, 6.157, 5.858], [4.637, 0.699, 9.722], [0.781, 4.692, 9.106], [3.625, 4.202, 5.959], [1.872, 6.428, 7.358], [1.782, 8.665, 12.012], [7.65, 8.449, 9.227], [3.829, 8.672, 10.26], [5.443, 3.88, 10.461], [9.045, 0.95, 13.918], [3.558, 1.579, 7.728], [3.666, 2.724, 5.27], [1.515, 9.484, 16.984], [4.851, 9.601, 9.387], [6.412, 3.199, 15.274], [4.324, 0.111, 5.654], [2.386, 6.914, 5.875], [5.187, 4.408, 6.327], [7.48, 7.823, 7.761], [7.511, 5.546, 9.708], [4.714, 9.126, 6.199], [2.556, 3.998, 7.183], [7.396, 2.85, 13.122], [6.673, 1.867, 12.03], [1.843, 3.751, 14.08], [2.663, 2.506, 10.059], [6.7, 4.818, 6.704], [1.29, 4.928, 7.594], [6.26, 5.255, 10.676], [8.834, 9.555, 9.22], [6.76, 5.728, 22.575], [1.51, 8.482, 20.814], [3.299, 3.518, 16.976], [1.501, 5.754, 20.623], [10.414, 7.046, 18.211], [2.04, 2.055, 17.476], [3.289, 3.208, 14.854], [5.013, 8.484, 20.803], [5.012, 0.508, 20.618], [6.76, 0.478, 22.57], [4.767, 2.201, 17.451], [3.257, 5.729, 22.569], [10.262, 9.602, 21.112], [8.508, 1.764, 22.207], [3.287, 4.574, 18.957], [8.508, 7.013, 22.205], [1.423, 0.457, 18.467], [1.666, 4.775, 16.902], [8.098, 8.968, 13.262], [5.01, 1.766, 22.201], [5.008, 3.232, 20.812], [5.112, 0.563, 18.478], [6.684, 4.6, 18.992], [10.259, 8.166, 22.639], [5.071, 7.338, 17.045], [8.551, 0.668, 18.496], [6.757, 8.169, 22.626], [5.027, 5.977, 18.507], [5.009, 7.018, 22.196], [10.02, 8.287, 15.054], [6.757, 2.919, 22.636], [10.211, 1.705, 18.402], [1.505, 3.229, 20.812], [10.256, 5.724, 22.575], [8.515, 8.478, 20.814], [10.103, 8.632, 17.009], [10.255, 4.348, 21.105], [10.256, 2.917, 22.632], [10.274, 4.62, 18.977], [8.394, 4.55, 17.063], [8.558, 5.934, 18.429], [3.256, 4.35, 21.105], [10.226, 9.741, 18.952], [3.263, 8.168, 22.626], [3.404, 8.449, 16.753], [10.263, 0.476, 22.584], [5.065, 3.555, 13.746], [6.851, 7.078, 18.731], [3.257, 2.918, 22.632], [3.262, 9.601, 21.101], [8.515, 0.503, 20.627], [5.01, 5.753, 20.619], [3.287, 10.158, 18.954], [1.508, 1.765, 22.204], [3.264, 0.477, 22.568], [4.949, 9.828, 16.874], [2.968, 7.185, 18.284], [6.719, 9.796, 18.93], [6.675, 3.392, 17.293], [6.759, 4.35, 21.106], [8.506, 3.225, 20.812], [1.506, 7.015, 22.203], [6.753, 0.661, 15.141], [9.992, 9.969, 11.855], [8.507, 5.753, 20.623], [1.509, 5.819, 18.559], [1.676, 0.771, 11.653], [6.918, 1.817, 18.579], [1.505, 0.506, 20.623], [6.69, 8.326, 15.162], [6.766, 9.601, 21.101], [6.725, 8.485, 17.214], [8.375, 7.732, 14.69], [8.454, 2.109, 16.41], [0.587, 3.237, 14.89], [3.187, 7.533, 15.032], [8.397, 7.303, 16.736], [8.482, 9.842, 17.003], [7.763, 1.89, 14.822], [5.039, 4.681, 17.0], [5.961, 9.79, 13.578], [0.121, 2.758, 10.736], [8.363, 6.298, 14.048], [10.374, 3.35, 16.91]]}, "run_times": ["melt and quench of 2 cells with the learned potential PET-MAD, 64 runs (156 atoms): 1,928 to 7,287 s each on 4 vCPUs (AMD EPYC, Intel Xeon).", "r²SCAN relaxation, 128 runs (156 atoms): 80 to 894 s each on 16 vCPUs (AMD EPYC, Intel Xeon).", "HSE06 single point, 4 runs (156 atoms): 507 to 569 s each on 16 vCPUs (AMD EPYC)."]}